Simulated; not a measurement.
{"material": "amorphous W₆₉Y₃₁", "nominal_atomic_percent": {"W": 69.0, "Y": 31.0}, "how_its_cells_were_made": "The learned potential PET-MAD-S 1.6 cooled 6 melts of about 100 atoms (starting temperature 2400 to 3000 K) at 19 to 23 K/ps, with its pressure corrected to DFT's, to 45% of their starting temperature, and then to 300 K in a few ps. VASP, in r²SCAN at one k-point, without spin, then relaxed each glass's atoms and volume at 0 K. So fast a quench leaves more disorder than a real glass has, and the composition may really crystallise or unmix.", "cell": "Number 5 of 6. One cell's values scatter about the glass's.", "atoms_in_the_cell": {"W": 67, "Y": 30}, "structure": {"method": "A learned potential's quench, relaxed in r²SCAN by VASP.", "cubic_cell_side_angstrom": 12.651, "positions_angstrom": {"W": [[4.18, 2.29, 6.57], [1.81, 9.98, 11.37], [1.5, 11.91, 4.68], [10.81, 9.28, 2.66], [10.59, 12.2, 2.05], [11.47, 3.18, 8.42], [9.58, 11.11, 6.54], [10.11, 2.34, 0.47], [4.27, 3.29, 11.12], [12.61, 3.49, 4.92], [9.74, 4.08, 10.59], [0.9, 10.57, 8.93], [1.52, 3.95, 9.66], [6.13, 5.04, 2.95], [1.41, 2.97, 7.17], [8.86, 10.18, 0.9], [3.18, 0.05, 2.69], [8.61, 10.84, 3.58], [2.74, 12.05, 9.87], [8.61, 2.85, 8.57], [0.57, 11.0, 2.32], [8.04, 0.01, 1.44], [3.17, 1.99, 9.08], [4.4, 5.91, 11.17], [1.91, 12.14, 0.38], [12.45, 11.46, 6.84], [3.22, 4.53, 2.92], [12.27, 0.9, 0.47], [4.8, 12.48, 7.88], [11.71, 10.35, 0.31], [4.72, 2.15, 3.5], [6.81, 3.95, 7.07], [2.17, 0.35, 7.05], [12.53, 11.95, 10.96], [6.29, 12.61, 3.5], [11.41, 11.46, 4.43], [10.21, 0.87, 7.47], [4.32, 10.78, 12.04], [2.27, 2.28, 4.55], [9.76, 12.39, 11.99], [12.25, 1.24, 5.84], [3.57, 8.23, 11.79], [12.34, 3.07, 11.37], [2.52, 2.21, 1.42], [4.2, 12.52, 5.27], [5.85, 2.35, 8.82], [9.45, 0.4, 4.72], [11.07, 5.38, 12.39], [9.68, 9.91, 11.04], [10.72, 1.98, 3.08], [9.55, 6.9, 10.65], [0.06, 5.28, 7.4], [0.32, 0.96, 8.89], [5.09, 0.3, 10.44], [4.78, 3.88, 1.02], [9.75, 9.05, 5.15], [12.06, 5.49, 9.87], [10.8, 11.35, 9.04], [1.92, 1.63, 11.4], [1.78, 6.81, 2.8], [0.5, 1.03, 2.97], [6.94, 11.43, 11.82], [1.55, 8.63, 1.05], [9.84, 7.75, 0.38], [12.11, 7.14, 1.63], [10.51, 1.44, 10.25], [5.08, 4.17, 5.08]], "Y": [[4.89, 9.67, 9.38], [5.1, 0.81, 0.68], [8.44, 8.99, 8.44], [7.91, 12.33, 9.11], [9.71, 5.73, 7.89], [7.56, 5.26, 0.16], [3.32, 9.87, 3.28], [6.88, 8.36, 11.75], [11.66, 8.42, 7.77], [0.12, 3.95, 1.96], [2.93, 10.02, 6.73], [5.96, 10.27, 1.84], [6.46, 10.3, 5.76], [9.74, 5.01, 2.41], [1.8, 5.42, 12.42], [7.0, 1.15, 6.1], [12.27, 8.13, 11.12], [7.93, 7.81, 2.87], [7.62, 2.59, 2.77], [2.04, 5.61, 5.47], [6.94, 5.42, 9.65], [4.1, 4.98, 8.12], [4.51, 7.16, 4.62], [9.65, 3.39, 5.67], [7.49, 2.06, 11.49], [4.52, 6.93, 1.43], [2.08, 7.38, 9.13], [11.32, 6.43, 4.71], [7.47, 6.48, 5.74], [0.51, 8.89, 4.65]]}}, "density": {"method": "The volume that VASP's r²SCAN gave after the learned potential's quench.", "known_error": "Against 31 measured amorphous metals it was 3% high on average, and its root-mean-square error in a change was 9%.", "g_per_cm3": 12.3}, "resistivity": {"method": "Calculated by the Kubo–Greenwood formula, in r²SCAN without spin, by our plane-wave PAW DFT code, at 500 eV on a shifted 3×3×3 mesh. The formula's delta function is broadened to a half-width of 0.1 eV at 1/e of its height. The conductivity is averaged over the axes. The structure is VASP's relaxed one, with no thermal motion, so the temperature enters only by the Fermi function. Spin–orbit coupling, localisation beyond the cell, and a real sample's impurities, voids and surfaces are left out.", "known_error": "It narrowly missed our bar on 93 measured amorphous metals with under 40% of Mn, Fe and Co. It was about 10% low on average, and the root-mean-square error of the logarithm was 26% (32% among films), against 53% for one constant. By a split made afterwards, the 71 that are based on transition metals give 21% against 28%, with 83% of clearly different pairs in the right order, where our bar is 85%. All ten that measure over 300 µΩ cm came out at 0.4 to 0.7 of that. Only one of the 93 held nitrogen, and none was a boride or phosphide of an early transition metal.", "at_300_k_microohm_cm": 163.0, "at_other_broadenings_microohm_cm": {"0.05 eV": 174.0, "0.2 eV": 162.0, "0.4 eV": 158.0}, "notes_on_the_results": {"cautions": ["Among the checked alloys that were calculated at 100 to 200 µΩ cm, one constant did as well as this method (22%), so a small difference from another such alloy may not be real."]}}, "density_of_states": {"method": "Our sums over the same levels, in r²SCAN without spin, by our plane-wave PAW DFT code, each broadened by exp(−x²/s²) with s = 0.15 eV, and counting both spins.", "known_error": "It wasn't checked against measurements. A measured Sommerfeld coefficient is larger than the bare one, by the electrons' coupling to vibrations and spins.", "at_the_fermi_level_per_ev_and_atom": 0.85}, "run_times": ["r²SCAN ground state and Kubo–Greenwood sums in our DFT code (97 atoms): 414 s on 16 vCPUs (AMD EPYC)."]}